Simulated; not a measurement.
{"formula": "CrSnSe2", "space_group": "P2_1/m", "property": "relaxed structure and formation energy", "method": {"name": "r²SCAN+rVV10", "program": "dft"}, "notes": ["A learned potential took the relaxation's first steps, and DFT finished it. No distortion of lower symmetry was looked for, except any that an order of spins or orbitals brings, so the crystal may be unstable against one.", "The values with spin–orbit coupling rest on a further run, with no atom moved and the spins started along c. All the others leave it out.", "The hull is built from a list of measured and predicted phases of these elements, in the same method. Most of those were relaxed by a learned potential and then loosely by DFT, which in a few left the potential's cell as it was.", "In our tests the cohesive energies of 22 transition metals missed by 0.4 eV per atom on average, and a compound carries its elements' errors in proportion.", "The states at the Fermi level are averaged over about 0.1 eV.", "A label such as Se1 counts that element's sites, in the structure's order.", "The formation energy is relative to antiferromagnetic bcc Cr, grey Sn and trigonal Se.", "Our list of phases has no other structure of this formula, so none was compared.", "Without a U, r²SCAN+rVV10 can turn an insulating sulfide or selenide with moments into a metal, as r²SCAN did GaV₄S₈ in our tests, though most such metals had no gap in HSE06 either.", "r²SCAN+rVV10 can give a metal moments that are too large, or that the real one lacks, and can choose the wrong order."], "caution": "Some of these results are doubtful; see the notes after them.", "structure": {"cell": {"a": 6.037, "b": 3.571, "c": 8.88, "beta": 102.88}, "sites": [["Cr", "2e", 0.2409, 0.25, 0.0016], ["Sn", "2e", 0.7416, 0.25, 0.4943], ["Se", "2e", 0.639, 0.25, 0.1594], ["Se", "2e", 0.856, 0.25, 0.8289]], "relaxed_in": "r²SCAN+rVV10", "before_relaxation": {"source": "a calculated one from the Alexandria database", "space_group": "P3m1", "cell": {"a": 3.562, "c": 8.594}, "sites": [["Cr", "1a", 0, 0, 0], ["Sn", "1b", "1/3", "2/3", 0.4956], ["Se", "1b", "1/3", "2/3", 0.167], ["Se", "1c", "2/3", "1/3", 0.8332]]}}, "values": {"formation_energy_eV_per_atom": -0.567, "energy_above_hull_meV_per_atom": 75, "cohesive_energy_eV_per_atom": 3.72, "band_gap_eV": 0.0, "states_at_fermi_level_per_eV_per_atom": 0.33, "unenhanced_sommerfeld_coefficient_mJ_per_K2_per_mol_of_atoms": 0.78, "density_g_per_cm3": 5.85, "volume_Å3_per_atom": 23.33, "magnetic_order": "antiferromagnetic", "kind_of_order_is_decided_in_this_method": true, "net_moment_μB_per_formula_unit": 0.0, "formation_energy_with_spin_orbit_eV_per_atom": -0.564, "band_gap_with_spin_orbit_eV": 0.0, "states_at_fermi_level_with_spin_orbit_per_eV_per_atom": 0.3, "dimensions_of_bonding": 3, "is_polar": false, "nearest_neighbours_Å": {"Cr–Se": 2.48, "Sn–Se": 2.9}, "neighbours": {"Cr": "6 Se (1 at 2.48, 4 at 2.49 and 1 at 2.50 Å) [CrSe₆ octahedron]", "Sn": "2 Se at 2.90 Å (179° apart) and 6 Sn (2 at 3.44, 2 at 3.57 and 2 at 3.58 Å)", "Se1": "3 Cr (2 at 2.49 and 1 at 2.50 Å) and 1 Sn at 2.90 Å", "Se2": "3 Cr (1 at 2.48 and 2 at 2.49 Å) and 1 Sn at 2.90 Å"}, "shortest_distances_of_other_pairs_Å": {"Cr–Cr": 3.41}, "lowest_mixture_of_other_formulas": [{"formula": "Cr3Se4", "space_group": "C2/m", "share_of_atoms": 0.583, "formation_energy_eV_per_atom": -0.826, "structure_is_from": "the Materials Project"}, {"formula": "SnSe", "space_group": "Pnma", "share_of_atoms": 0.333, "formation_energy_eV_per_atom": -0.478, "structure_is_from": "the Materials Project"}, {"formula": "Sn", "share_of_atoms": 0.083}], "energy_above_that_mixture_meV_per_atom": 75}, "notes_on_the_results": {"notes": ["The crystal's relaxation began in space group P3m1 with 4 atoms in the primitive cell, and didn't keep that symmetry.", "Through its 6 Se, Cr shares edges with 6 Cr. That count leaves out Sn.", "The pattern of the opposed spins is in doubt, since the order that was lowest in rougher runs seems to lack a change of structure by which the ground state gained.", "Against the structure on which the magnetic orders were first compared, the lowest one's relaxation strains the crystal by up to 13.2% and shifts atoms by up to 0.82 Å."], "on_the_method": {"known_error": "On compounds with a large volume per atom in our tests, it missed measured formation enthalpies by 0.06 eV per atom and volumes by 1.7% on average. Its competing phases and elements may have used any of our builds. Put on one zero, their energies agreed within 0.13 meV per atom in nine of ten, but about one magnetic run in fifty ended in another state."}}, "run_times": {"relaxation_and_ground_state": ["The learned potential PET-OMat, first guess at the structure, which DFT may not use (4 atoms): 9 s on 4 vCPUs (AMD EPYC).", "r²SCAN+rVV10 single point, 9 runs: from 6 s (4 atoms, 144 k-points, spin-polarised) to 25 s (4 atoms, 576 k-points, spin-polarised, light settings) on 4 vCPUs (Intel Xeon), summing to 2.0 min.", "r²SCAN+rVV10 single point, 10 runs (spin-polarised): from 7 s (8 atoms, 288 k-points, light settings) to 4.3 min (16 atoms, 864 k-points) on 16 vCPUs, summing to 6.4 min.", "r²SCAN+rVV10 relaxation, 13 runs (spin-polarised): from 8 s (4 atoms, 540 k-points, 6 steps) to 2.7 min (16 atoms, 864 k-points, 4 steps) on 16 vCPUs, summing to 12 min.", "r²SCAN+rVV10 single point with band energies (16 atoms, 864 k-points, bands at 191 k-points, spin-polarised): 69 s on 16 vCPUs (AMD EPYC).", "r²SCAN+rVV10 single point with density of states (16 atoms, 48 k-points, 384-point k-mesh for the density of states, spin-polarised): 20 s on 16 vCPUs (AMD EPYC).", "r²SCAN+rVV10+SOC single point with density of states (16 atoms, 48 k-points, 384-point k-mesh for the density of states): 5.6 min on 16 vCPUs (Intel Xeon).", "Together these used 6.9 vCPU-hours."]}}